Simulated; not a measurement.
{"formula": "CsHgScF6", "space_group": "P312", "property": "relaxed structure and formation energy", "method": {"name": "r²SCAN", "program": "dft", "known_error": "On oxides and halides in our tests, it missed measured formation enthalpies by 0.07 eV per atom and volumes by 1% on average. Its competing phases and elements may have used any of our builds. Put on one zero, their energies agreed within 0.13 meV per atom in nine of ten, but about one magnetic run in fifty ended in another state."}, "notes": ["A learned potential took the relaxation's first steps, and DFT finished it. No distortion of lower symmetry was looked for, except any that an order of spins or orbitals brings, so the crystal may be unstable against one.", "The values with spin–orbit coupling rest on a further run, with no atom moved. All the others leave it out.", "The hull is built from a list of measured and predicted phases of these elements, in the same method. Most of those were relaxed by a learned potential and then loosely by DFT, which in a few left the potential's cell as it was.", "In our tests the cohesive energies of 22 transition metals missed by 0.4 eV per atom on average, and a compound carries its elements' errors in proportion.", "Our list of phases has no other structure of this formula, so none was compared.", "The gap of a halide in r²SCAN is typically 25 to 35% too narrow, by our tests.", "With spin–orbit coupling a gap in r²SCAN is usually too narrow, so it needn't be nearer the real one than the gap without."], "values": {"formation_energy_eV_per_atom": -3.091, "energy_above_hull_meV_per_atom": 47, "cohesive_energy_eV_per_atom": 4.25, "band_gap_eV": 4.04, "gap_is_direct": true, "least_direct_gap_eV": 4.04, "density_g_per_cm3": 4.32, "volume_Å3_per_atom": 21.04, "magnetic_order": "none", "formation_energy_with_spin_orbit_eV_per_atom": -3.084, "band_gap_with_spin_orbit_eV": 3.9, "least_direct_gap_with_spin_orbit_eV": 3.9, "dimensions_of_bonding": 3, "is_polar": false, "nearest_neighbours_Å": {"Sc–F": 2.03, "Hg–F": 2.31, "Cs–F": 3.03}, "neighbours": {"Cs": "6 F at 3.03 Å [CsF₆ octahedron, angles 83 to 102°]", "Hg": "6 F at 2.31 Å", "Sc": "6 F at 2.03 Å [ScF₆ octahedron, angles 82 to 97°]", "F": "1 Sc at 2.03 Å, 1 Hg at 2.31 Å (Sc–F–Hg 104°) and 1 Cs at 3.03 Å"}, "shortest_distances_of_other_pairs_Å": {"Hg–Sc": 3.43}, "lowest_mixture_of_other_formulas": [{"formula": "CsScF4", "space_group": "Pmmn", "share_of_atoms": 0.667, "formation_energy_eV_per_atom": -3.9, "structure_is_by_analogy": true}, {"formula": "HgF2", "space_group": "Fm-3m", "share_of_atoms": 0.333, "formation_energy_eV_per_atom": -1.614, "structure_is_from": "the Materials Project"}], "energy_above_that_mixture_meV_per_atom": 47}, "structure": {"cell": {"a": 5.933, "c": 6.211}, "sites": [["Cs", "1a", 0, 0, 0], ["Hg", "1d", "1/3", "2/3", 0.5], ["Sc", "1f", "2/3", "1/3", 0.5], ["F", "6l", 0.4049, 0.035, 0.3155]], "relaxed_in": "r²SCAN", "before_relaxation": {"source": "a calculated one from the Alexandria database", "space_group": "P312", "cell": {"a": 6.032, "c": 6.152}, "sites": [["Cs", "1a", 0, 0, 0], ["Hg", "1d", "1/3", "2/3", 0.5], ["Sc", "1f", "2/3", "1/3", 0.5], ["F", "6l", 0.4075, 0.0364, 0.3116]]}}, "notes_on_the_results": {"notes": ["Through its 6 F, Hg shares edges with 3 Sc. Through its 6 F, Sc shares edges with 3 Hg. That count leaves out Cs.", "The formation energy is relative to bcc Cs, solid Hg, hcp Sc (ferromagnetic in r²SCAN, unlike the real metal; the moments lower that metal by about 40 meV per Sc atom) and F₂ molecules.", "No moments survive from a start with parallel spins.", "The band gap is direct, at Γ."]}, "run_times": {"relaxation_and_ground_state": ["The learned potential PET-MAD, first guess at the structure, which DFT may not use (9 atoms): 10 s on 4 vCPUs (AMD EPYC).", "r²SCAN single point, 3 runs (9 atoms): from 4 s (4×4×4 k-mesh) to 9 s (294 k-points) on 4 vCPUs (AMD EPYC), summing to 20 s.", "r²SCAN relaxation (9 atoms, 4×4×4 k-mesh, 5 steps): 15 s on 4 vCPUs (Intel Xeon).", "r²SCAN single point with band energies, 2 runs (9 atoms, 4×4×4 k-mesh): 6 s (bands at 3 k-points) and 9 s (bands at 62 k-points) on 4 vCPUs (AMD EPYC).", "r²SCAN+SOC single point with band energies (9 atoms, 4×4×4 k-mesh, bands at 8 k-points): 10 s on 4 vCPUs (AMD EPYC).", "r²SCAN+SOC single point with band energies (9 atoms, 4×4×4 k-mesh, with a search for the band edges over many further k-points): 7 s on 16 vCPUs (Intel Xeon).", "Together these used 6.5 vCPU-minutes."]}}